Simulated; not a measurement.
{"formula": "Ag3NSeO3", "space_group": "R3c", "property": "vacancy", "of": {"defect": "N vacancy", "charge": 0}, "method": {"name": "r²SCAN supercell, relaxed in a fixed cell", "program": "dft", "known_error": "In 25 pure metals the vacancy's energy was 0.3 eV from the measured one on average and up to 1.1 eV off, and five vacancies other than O's in compounds with a gap were 0.2 to 1.1 eV too low; no alloy or metallic compound was checked, and of magnetic compounds only two oxides, whose O vacancies were 0.3 and 0.9 eV too high."}, "notes": ["It is in a supercell of 64 atoms that repeats every 10.5 Å.", "Only the neutral defect was calculated, though in a crystal with a gap a charged one may cost less.", "The remaining notes are on the crystal's structure and ground state.", "r²SCAN puts Cu's and Ag's filled d levels too high, so such a compound's gap is typically 0.8 to 1.5 eV too narrow, and can close."], "values": {"formation_energy_with_its_atom_put_in_its_element_eV": -0.97, "the_same_with_no_atom_moved_eV": -0.12, "element_as": "N₂ molecules", "change_of_net_moment_muB": 1.0}, "structure": {"cell": {"a": 8.462, "c": 11.555}, "sites": [["Ag", "18b", 0.0609, 0.2614, 0], ["N", "6a", 0, 0, 0.068], ["Se", "6a", 0, 0, 0.2174], ["O", "18b", 0.0733, 0.2086, 0.2726]], "relaxed_in": "r²SCAN", "starting_structure": "a measured one from the Crystallography Open Database"}, "ground_state": {"method": "r²SCAN", "program": "dft", "energy_above_hull_meV_per_atom": 327, "magnetic_order": "none"}, "notes_on_the_results": {"notes": ["Since its energy is below zero, the perfect crystal would give up some N to the element.", "Relaxing moves the nearest atom, Se, by 0.03 Å inwards. The distances that shorten by 0.4 Å or more, to under 3.6 Å, are 3 Ag–Ag from 3.47 to 2.81 Å.", "The crystal's gap in r²SCAN is 0.94 eV, and the vacancy leaves 1.0 electrons in it, about 0.4 eV above the valence band. Its empty levels lie down to about 0.2 eV under the conduction band.", "A learned potential (PET-OMat) gave DFT its first guess, and found no other low minimum by pushing the atoms around this vacancy. From the undistorted crystal, DFT reached the same energy."]}, "run_times": {"this_property": ["The learned potential PET-OMat, relaxations of a supercell with a vacancy (63 atoms, 1 defect position): 1.8 min on 16 vCPUs (AMD EPYC).", "r²SCAN relaxation in a fixed cell, 5 runs (3×3×3 k-mesh): from 46 s (63 atoms, 5 steps) to 73 s (63 atoms, spin-polarised, 4 steps) on 16 vCPUs (AMD EPYC), summing to 5.2 min.", "r²SCAN single point, 6 runs (63 atoms, spin-polarised): from 54 s (3×3×3 k-mesh) to 75 s (54 k-points) on 16 vCPUs (AMD EPYC), summing to 6.3 min.", "r²SCAN single point (16 atoms, 108 k-points): 15 s on 4 vCPUs (AMD EPYC).", "Together these used 3.6 vCPU-hours.", "Its runs, timed or not, include those on the perfect crystal, but not any shared ones behind its element's energy."]}}